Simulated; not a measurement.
{"formula": "Ag2CuSn", "space_group": "P4/mmm", "property": "relaxed structure and formation energy", "method": {"name": "r²SCAN", "program": "dft", "known_error": "On alloys and other crystals with few anions or none in our tests, it missed measured formation enthalpies by 0.05 eV per atom and volumes by 1.5% on average. Its competing phases and elements may have used any of our builds. Put on one zero, their energies agreed within 0.13 meV per atom in nine of ten, but about one magnetic run in fifty ended in another state."}, "notes": ["A learned potential took the relaxation's first steps, and DFT finished it. No distortion of lower symmetry was looked for, except any that an order of spins or orbitals brings, so the crystal may be unstable against one.", "The values with spin–orbit coupling rest on a further run, with no atom moved. All the others leave it out.", "The hull is built from a list of measured and predicted phases of these elements, in the same method. Most of those were relaxed by a learned potential and then loosely by DFT, which in a few left the potential's cell as it was.", "In our tests the cohesive energies of 22 transition metals missed by 0.4 eV per atom on average, and a compound carries its elements' errors in proportion.", "The states at the Fermi level are averaged over about 0.1 eV.", "The formation energy is relative to fcc Ag, fcc Cu and grey Sn.", "Our list of phases has no other structure of this formula, so none was compared.", "r²SCAN puts grey tin, the reference for Sn, about 0.1 eV per atom too far below white tin, the metal (against the real difference in Mehl et al., arXiv:2010.07168). So a metal's formation energy can be about 0.1 eV too high for each Sn atom, as our fit to measured intermetallics also finds, with a wide scatter. That changes its energy above the hull only where elemental Sn is a competing phase."], "values": {"formation_energy_eV_per_atom": 0.115, "energy_above_hull_meV_per_atom": 115, "cohesive_energy_eV_per_atom": 3.11, "band_gap_eV": 0.0, "states_at_fermi_level_per_eV_per_atom": 0.3, "unenhanced_sommerfeld_coefficient_mJ_per_K2_per_mol_of_atoms": 0.7, "density_g_per_cm3": 9.54, "volume_Å3_per_atom": 17.32, "magnetic_order": "none", "formation_energy_with_spin_orbit_eV_per_atom": 0.117, "band_gap_with_spin_orbit_eV": 0.0, "states_at_fermi_level_with_spin_orbit_per_eV_per_atom": 0.3, "dimensions_of_bonding": 3, "is_polar": false, "nearest_neighbours_Å": {"Ag–Ag": 2.85, "Cu–Sn": 2.85}, "neighbours": {"Ag": "4 Ag at 2.85 Å, 4 Cu at 2.93 Å and 4 Sn at 2.93 Å [cuboctahedron]", "Cu": "4 Sn at 2.85 Å and 8 Ag at 2.93 Å [cuboctahedron]", "Sn": "4 Cu at 2.85 Å and 8 Ag at 2.93 Å [cuboctahedron]"}, "lowest_mixture_of_other_formulas": [{"formula": "Ag", "share_of_atoms": 0.5}, {"formula": "Cu", "share_of_atoms": 0.25}, {"formula": "Sn", "share_of_atoms": 0.25}], "energy_above_that_mixture_meV_per_atom": 115}, "structure": {"cell": {"a": 4.033, "c": 4.259}, "sites": [["Ag", "2e", 0, 0.5, 0.5], ["Cu", "1a", 0, 0, 0], ["Sn", "1c", 0.5, 0.5, 0]], "relaxed_in": "r²SCAN", "before_relaxation": {"source": "a calculated one from the Alexandria database", "space_group": "P4/mmm", "cell": {"a": 4.1, "c": 4.278}, "sites": [["Ag", "2e", 0, 0.5, 0.5], ["Cu", "1a", 0, 0, 0], ["Sn", "1c", 0.5, 0.5, 0]]}}, "notes_on_the_results": {"notes": ["No lower state came from starting with parallel spins."]}, "run_times": {"relaxation_and_ground_state": ["The learned potential PET-MAD, first guess at the structure, which DFT may not use (4 atoms): 9 s on 4 vCPUs (AMD EPYC).", "r²SCAN single point, 4 runs (4 atoms): from 5 s (432 k-points, light settings) to 12 s (432 k-points, spin-polarised, light settings) on 4 vCPUs (Intel Xeon), summing to 34 s.", "r²SCAN relaxation (4 atoms, 588 k-points, 5 steps): 12 s on 4 vCPUs (Intel Xeon).", "r²SCAN relaxation (4 atoms, 3,042 k-points, 4 steps): 12 s on 16 vCPUs (Intel Xeon).", "r²SCAN single point with band energies (4 atoms, 588 k-points, bands at 283 k-points): 16 s on 4 vCPUs (Intel Xeon).", "r²SCAN single point with density of states (4 atoms, 2,000 k-points): 18 s on 4 vCPUs (Intel Xeon).", "r²SCAN+SOC single point with density of states (4 atoms, 2,000 k-points): 18 s on 16 vCPUs (Intel Xeon).", "Together these used 14 vCPU-minutes."]}}